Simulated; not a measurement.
{"formula": "K3YPu2Te6", "space_group": "C2/m", "property": "orbital make-up of the electronic states", "method": {"name": "r²SCAN+rVV10, with Löwdin's projections of the states", "program": "our DFT code", "known_error": "In our tests on 61 crystals, our DFT code and VASP agreed within 0.05 eV on a centre and 1 point on a share nine times in ten, but another choice of orbitals often changes a share by 10 to 60% of itself, and typically moves a centre by 0.1 eV, or by 0.3 for an early metal's d and 0.7 for a metal's p."}, "notes": ["Our DFT code projects the states on free atoms' orbitals, made orthogonal by Löwdin's method, and our own script averages over energy, so counts and shares are approximate.", "A shell's centre is the mean energy of the middle 80% of its filled states, over all its element's atoms, and its marks are the means around their 10% and 90% points. Its count includes its share of the bonds, so a formally empty shell has one too.", "Energies are from the valence-band top, and states are counted down to −12 eV, or −17 for K 3p, Y 4d, Pu 6d, Te 5s and Te 5p. A shell may have gaps between its marks, so its centre is a mean and needn't be a level. Weight in a distant band can pull a mark far out, and the centre too.", "In reality the 5f states of Pu are much changed by spin–orbit coupling and by correlation, which are left out, so their figures are only a rough guide.", "The shares of the highest filled and the lowest empty state are means over any states that are degenerate with them. Those within 0.3 eV can differ, since a flatter band nearby can outweigh that state.", "The rest of the states lies in shells that aren't named, such as most elements' outer s, or in no orbital, as between the atoms. Most metals' empty p shells aren't projected on, so their neighbours' counts and shares take in part of that weight.", "The d shells of Y and Pu are wide enough to take in part of the neighbours' states, so their weight in the filled states can be too high.", "These states are calculated without spin–orbit coupling, which would split Te 5p.", "The remaining notes are on the crystal's structure and ground state.", "A partly filled 5f shell has several states in r²SCAN, and a calculation can end in one that is up to 0.1 eV per atom above the lowest, with another gap and another ranking of the magnetic orders.", "Spin–orbit coupling, which is left out, splits the 5f bands of plutonium, and may change the band gap markedly.", "With moments on an open 5f shell, the gap in r²SCAN+rVV10 was typically one to two thirds of HSE06's in our tests, both without spin–orbit coupling, which may narrow them.", "r²SCAN+rVV10 can choose the wrong magnetic order, or give one to a crystal that really has none."], "caution": "The crystal's structure or ground state is in some doubt; see the notes after the results.", "structure": {"cell": {"a": 7.874, "b": 13.635, "c": 8.472, "beta": 108.01}, "sites": [["K", "2a", 0, 0, 0], ["K", "4g", 0, 0.3317, 0], ["Y", "2d", 0, 0.5, 0.5], ["Pu", "4h", 0, 0.1664, 0.5], ["Te", "4i", 0.2432, 0, 0.7139], ["Te", "8j", 0.2353, 0.3358, 0.7134]], "relaxed_in": "r²SCAN+rVV10", "starting_structure": "a calculated one from the Alexandria database"}, "values": {"filled_shells": {"K 3p": {"electrons_per_atom": 6.0, "centre_eV": -13.88, "lower_mark_eV": -13.9, "upper_mark_eV": -13.8}, "Y 4d": {"electrons_per_atom": 1.8, "centre_eV": null, "lower_mark_eV": null, "upper_mark_eV": -1.2}, "Pu 6d": {"electrons_per_atom": 2.1, "centre_eV": null, "lower_mark_eV": null, "upper_mark_eV": -1.4}, "Pu 5f": {"electrons_per_atom": 5.3, "centre_eV": -0.6, "lower_mark_eV": -1.6, "upper_mark_eV": -0.1}, "Te 5s": {"electrons_per_atom": 1.7, "centre_eV": -10.19, "lower_mark_eV": -10.5, "upper_mark_eV": -9.8}, "Te 5p": {"electrons_per_atom": 4.7, "centre_eV": -1.79, "lower_mark_eV": -2.9, "upper_mark_eV": -0.8}}, "shares_within_0.3_eV_of_the_valence_band_top_percent": {"Pu 5f": 85, "Te 5p": 13, "Pu 6d": 1, "Y 4d": 1, "the rest": 1}, "shares_within_0.3_eV_of_the_conduction_band_bottom_percent": {"Pu 5f": 87, "Te 5p": 9, "Pu 6d": 1, "Y 4d": 1, "the rest": 2}, "shares_of_the_highest_filled_state_percent": {"Pu 5f": 77, "Te 5p": 22, "the rest": 1}, "shares_of_the_lowest_empty_state_percent": {"Pu 5f": 90, "Y 4d": 4, "Te 5p": 3, "Pu 6d": 1, "the rest": 1}}, "ground_state": {"method": "r²SCAN+rVV10", "program": "our DFT code", "energy_above_hull_meV_per_atom": 0, "magnetic_order": "antiferromagnetic"}, "notes_on_the_results": {"notes": ["Part of Y 4d lies far down, among the s bands, which pull its lower mark down to −8.3 eV, and can pull its centre too, which comes out at −2.39 eV, so neither is given as a value.", "Part of Pu 6d lies far down, among the s bands, which pull its lower mark down to −10.2 eV, and can pull its centre too, which comes out at −3.31 eV, so neither is given as a value.", "The highest energy at which K 3p holds most of the states is −13.78 eV, and the next band begins 2.85 eV above that.", "The remaining notes are on the crystal's structure and ground state.", "The ground state's moments on plutonium are the spins alone, without the orbital moments that spin–orbit coupling brings. The real moments on plutonium, and their order, may be quite different, or they may vanish."]}, "run_times": {"this_property": ["Our DFT code, r²SCAN+rVV10 single point with density of states (48 atoms, 36 k-points, 175-point k-mesh for the density of states, spin-polarised): 31 min on 16 vCPUs (Intel Xeon)."]}}